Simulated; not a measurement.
{"formula": "La8C8Cl5", "space_group": "P2_1/c", "property": "plasma frequency and Fermi velocity", "method": {"name": "r²SCAN", "program": "The DFT code and BoltzTraP2 26.3.1", "known_error": "In our tests on 28 metals, its plasma frequencies missed the measured ones by 13% in the median and were mostly too high, most of all in the magnets Fe and FeSn, at 1.7 and 2.6 times the measured."}, "notes": ["The sums over the Fermi surface are at 300 K, without spin–orbit coupling. The plasma frequency is Drude's, unscreened. All electrons are taken to have one mean free path λ, which isn't calculated. Correlations that make electrons heavier are left out."], "caution": "Some of these results are doubtful; see the notes after them.", "structure": {"cell": {"a": 7.804, "b": 17.07, "c": 6.959, "beta": 104.15}, "sites": [["La", "4e", 0.1995, 0.1735, 0.8898], ["La", "4e", 0.2728, 0.0497, 0.3811], ["La", "4e", 0.346, 0.5696, 0.3772], ["La", "4e", 0.4202, 0.6942, 0.8789], ["C", "4e", 0.3481, 0.2154, 0.279], ["C", "4e", 0.4034, 0.0851, 0.7767], ["C", "4e", 0.4534, 0.1603, 0.2296], ["C", "4e", 0.4783, 0.5384, 0.7793], ["Cl", "2a", 0, 0, 0], ["Cl", "4e", 0.0864, 0.5975, 0.9803], ["Cl", "4e", 0.1463, 0.7031, 0.4833]], "relaxed_in": "r²SCAN", "starting_structure": "a calculated one from the Materials Project"}, "values": {"plasma_frequency_eV": 2.48, "rms_fermi_velocity_1e5_m_per_s": 4.28, "resistivity_times_mean_free_path_1e-16_ohm_m2": 38.4, "lowest_plasma_frequency_eV": null, "highest_plasma_frequency_eV": 3.87, "resistivity_times_mean_free_path_along_best_axis_1e-16_ohm_m2": 17.4, "resistivity_times_mean_free_path_along_worst_axis_1e-16_ohm_m2": null}, "ground_state": {"method": "r²SCAN", "program": "dft", "energy_above_hull_meV_per_atom": 2, "magnetic_order": "none"}, "notes_on_the_results": {"notes": ["The plasma frequency is 3.87 eV along b, 1.84 along c and 0.33 normal to the bc plane, with a root mean square of 2.48. On their own k-mesh, these sums have 0.27 states per eV and atom at the Fermi level.", "The resistivity times λ is 17.4 × 10⁻¹⁶ Ω m² along b, 51.1 along c and 1100 normal to the bc plane, with a harmonic mean of 38.4. A product of over 999 isn't given as a value, since it is only rough, and the k-mesh's noise can make it far too low.", "The figures for the poorest direction aren't settled, since a plasma frequency differs by 0.10 eV between the two densest k-meshes that were used.", "A check of the slopes at some points suggests that the interpolation makes the plasma frequency about 6% too low."]}, "run_times": {"this_property": ["r²SCAN single point with band energies, 27 runs (42 atoms, 60 k-points): from 46 s (bands at 32 k-points) to 9.8 min (bands at 956 k-points) on 16 vCPUs, summing to 2.2 h.", "BoltzTraP2, band interpolation and Boltzmann transport, 5 runs (42 atoms): from 2 s (10 bands, 86 irreducible k-points) to 11 s (10 bands, 1,414 irreducible k-points) on 4 vCPUs, summing to 23 s.", "BoltzTraP2, band interpolation and Boltzmann transport, 2 runs (42 atoms, 10 bands): 33 s (3,768 irreducible k-points) and 6.0 min (10,515 irreducible k-points) on 32 vCPUs.", "Together these used 39 vCPU-hours."]}}